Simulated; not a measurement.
{"formula": "Ca5YAu6", "space_group": "Immm", "property": "electric field gradients and quadrupole couplings", "method": {"name": "r²SCAN", "program": "dft", "known_error": "In our tests on 74 crystals, 83 quadrupole couplings of various elements lay typically 10% from the measured ones, and within 25% four times in five, though small ones can be far off."}, "notes": ["Spin–orbit coupling is left out, which can move the gradients at and beside Au. In our tests it moved some heavy elements' by next to nothing, and Bi's in Bi₂Se₃ by over half."], "caution": "Some of these results are doubtful; see the notes after them.", "structure": {"cell": {"a": 5.101, "b": 7.166, "c": 15.336}, "sites": [["Ca", "2a", 0, 0, 0], ["Ca", "4i", 0, 0, 0.3286], ["Ca", "4j", 0.5, 0, 0.1645], ["Y", "2d", 0.5, 0, 0.5], ["Au", "4h", 0, 0.2316, 0.5], ["Au", "8l", 0, 0.2573, 0.1612]], "relaxed_in": "r²SCAN", "starting_structure": "a calculated one from the Alexandria database"}, "values": {"sites": null}, "ground_state": {"method": "r²SCAN", "program": "dft", "energy_above_hull_meV_per_atom": 33, "magnetic_order": "none"}, "notes_on_the_results": {"notes": ["The gradients are for atoms at rest. Vzz is the tensor's principal value of largest size, in 10²¹ V/m², and η its asymmetry. C_Q is the size of eQVzz/h, for ¹⁹⁷Au, which has spin 3/2 and Q = +547 mb (Stone, IAEA, INDC(NDS)-0833, 2021). A site's number counts its element's sites in the structure's order. None is given as a value, since a gradient at Au didn't settle.", "The gradient at Au1 didn't settle, since its Vzz of about −3.64 changes by 1.30 on a coarser mesh of k-points.", "The gradient at Au2 didn't settle, since its Vzz of about +1.59 changes by 1.56 on a coarser mesh of k-points.", "Vzz at other sites: Ca1 −0.68, Ca2 +0.48, Ca3 −0.13, Y −0.43. Vzz at Ca3 and Y is unsure, since it changes much with the k-points.", "At another element's site that isn't called unsure, a coarser mesh of k-points may change the gradient by up to a quarter, or by 0.04 × 10²¹ V/m² where it is small."]}, "run_times": {"this_property": ["r²SCAN single point with electric field gradients, 2 runs (12 atoms, 800 eV cutoff): 30 s (320 k-points) and 40 s (648 k-points) on 16 vCPUs (AMD EPYC)."]}}